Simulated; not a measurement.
{"formula": "SrAgF4", "space_group": "C2/m", "property": "magnetic ordering temperature, exchange couplings and magnons", "method": {"name": "r²SCAN fit to collinear orders' energies, with a classical Monte Carlo", "program": "The DFT code and UppASD 6.0.2", "known_error": "Our tests had too few crystals with such spins to give its error."}, "notes": ["These values belong to the calculated collinear order, which may well not be the real one, and another order would have others.", "The couplings are from the energies of collinear orders, with the relaxed crystal held. 26 runs were made, in cells of up to 24 atoms. The k-meshes have 24 to 60 points.", "The model leaves out anisotropy, which can hold a collinear order against a small gain.", "The Curie–Weiss temperature is much rougher than an ordering temperature, and can have the wrong sign where couplings compete.", "A coupling's neighbours are the number of such pairs that an atom of its first site has, on average.", "With the same couplings, quantum spins S would have mean-field and Curie–Weiss temperatures (S + 1)/S times as large as these classical ones.", "The remaining notes are on the crystal's structure and ground state.", "r²SCAN can choose the wrong magnetic order, or give one to a crystal that really has none."], "caution": "Some of these results are doubtful; see the notes after them.", "values": {"neel_temperature_K": null, "mean_field_temperature_K": null, "curie_weiss_temperature_K": -0.31, "model_keeps_the_order": false, "magnon_bandwidth_meV": null, "mean_spins_with_what_they_induce_μB": {"Ag": 1.0}, "chief_couplings": [{"pair": "Ag–Ag", "distance_Å": 4.12, "neighbours": 4, "spins": "half opposed", "J_meV": 0.45}, {"pair": "Ag–Ag", "distance_Å": 5.55, "neighbours": 2, "spins": "parallel", "J_meV": -0.01}, {"pair": "Ag–Ag", "distance_Å": 5.8, "neighbours": 2, "spins": "opposed", "J_meV": -0.68}, {"pair": "Ag–Ag", "distance_Å": 5.87, "neighbours": 2, "spins": "opposed", "J_meV": 0.0}, {"pair": "Ag–Ag", "distance_Å": 6.49, "neighbours": 4, "spins": "half opposed", "J_meV": -0.11}, {"pair": "Ag–Ag", "distance_Å": 7.34, "neighbours": 2, "spins": "opposed", "J_meV": 0.0}, {"pair": "Ag–Ag", "distance_Å": 8.02, "neighbours": 4, "spins": "opposed", "J_meV": -0.02}, {"pair": "Ag–Ag", "distance_Å": 8.25, "neighbours": 4, "spins": "parallel", "J_meV": 0.0}]}, "structure": {"cell": {"a": 5.868, "b": 5.796, "c": 5.549, "beta": 99.98}, "sites": [["Ag", "2a", 0, 0, 0], ["Sr", "2d", 0, 0.5, 0.5], ["F", "8j", 0.1891, 0.2379, 0.2428]], "relaxed_in": "r²SCAN", "starting_structure": "a calculated one from the Alexandria database"}, "ground_state": {"method": "r²SCAN", "program": "dft", "energy_above_hull_meV_per_atom": 26, "magnetic_order": "antiferromagnetic"}, "notes_on_the_results": {"notes": ["They are fitted to E = −Σ J e·e over pairs of unit vectors, so a positive J favours parallel spins. There are 9 couplings, out to 8.2 Å, which take in those of longer bonds. Of the couplings, 1 is too small to tell from none, and taken as none. The fit misses the energies by 0.00 meV per spin, where those energies span 2.5 meV per spin. Divalent silver is like divalent copper, for which KCuF₃ came out over four times too warm, and it has hardly been tested here.", "All of one atom's couplings add up to: Ag +1.43 meV. In such a sum each counts as positive where it favours this order. In the model, parallel spins lie 0.76 meV per spin above this order, with the structure held.", "Cooled in UppASD, the model ends in a spiral or canted state, 0.17 meV per spin below this order. That gain is 19.3% of the cooled state's energy. In that state the Ag–Ag pairs at 4.12 Å that are opposed in this order have a mean cosine of +0.50, and the Ag–Ag pairs at 5.80 Å that are opposed in this order have a mean cosine of −0.58.", "In a classical Monte Carlo (UppASD) the cooled state orders at 2.8 K, against 6.8 K in mean field. Since that state isn't the collinear order that was calculated, neither of its temperatures is given as a value.", "The remaining notes are on the crystal's structure and ground state.", "The crystal lies 26 meV per atom above another structure of this formula, one built by analogy with a form of SrCuF₄, in space group I4/mcm.", "Without a U, the gap in r²SCAN of a compound with moments on an open d shell can be several times too narrow."]}, "run_times": {"this_property": ["r²SCAN single point, 18 runs (spin-polarised): from 9 s (12 atoms, 48 k-points) to 23 s (24 atoms, 24 k-points) on 4 vCPUs (AMD EPYC), summing to 4.6 min.", "r²SCAN single point, 8 runs (24 atoms, spin-polarised): from 7 s (30 k-points) to 11 s (32 k-points) on 16 vCPUs (AMD EPYC), summing to 72 s.", "UppASD, classical Heisenberg Monte Carlo temperature scan with the model's ground state (2 spins and 24 couplings per cell, supercells of some thousands of spins): 63 s on 16 vCPUs (Intel Xeon).", "Together these used 54 vCPU-minutes."]}}